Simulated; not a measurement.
{"formula": "C12H14HgN6S2", "space_group": "P-1", "property": "relaxed structure and formation energy", "method": {"name": "r²SCAN+rVV10", "program": "dft", "known_error": "On molecular and organic crystals with hydrogen in our tests, none with a Hubbard U, it put 14 formation energies 0.1 eV per atom below their measured enthalpies, and made volumes 5% too small, on average. Its competing phases and elements may have used any of our builds. Put on one zero, their energies agreed within 0.13 meV per atom in nine of ten, but about one magnetic run in fifty ended in another state."}, "notes": ["The values with spin–orbit coupling rest on a further run, with no atom moved. All the others leave it out.", "The hull is built from a list of measured and predicted phases of these elements, in the same method. Most of those were relaxed by a learned potential and then loosely by DFT, which in a few left the potential's cell as it was.", "The formation energy leaves out zero-point energy, which matters with so much hydrogen, and in our tests those of compounds rich in N–H bonds lay 0.06 to 0.19 eV per atom below their measured enthalpies.", "The cohesive energy is relative to free atoms, and not to free molecules.", "An organic compound can lie far above the hull and still keep, since its bonds change only over high barriers.", "The groups are judged by their atoms' distances, and leave out bonds to metals.", "A label such as C1 counts that element's sites, in the structure's order.", "Our list of phases has no other structure of this formula, so none was compared.", "In a crystal of molecules, the gap in r²SCAN+rVV10 was typically 35 to 45% narrower than by G₀W₀ in our tests."], "caution": "Some of these results are doubtful; see the notes after them.", "values": {"formation_energy_eV_per_atom": -0.046, "energy_above_hull_meV_per_atom": 177, "cohesive_energy_eV_per_atom": 4.64, "band_gap_eV": 2.39, "gap_is_direct": false, "least_direct_gap_eV": 2.46, "density_g_per_cm3": 2.25, "volume_Å3_per_atom": 10.67, "magnetic_order": "none", "formation_energy_with_spin_orbit_eV_per_atom": -0.046, "band_gap_with_spin_orbit_eV": 2.4, "least_direct_gap_with_spin_orbit_eV": 2.47, "covalent_groups_of_non_metals_per_formula_unit": {"CNS": 2, "C10H14N4": 1}, "dimensions_of_bonding": 0, "is_polar": false, "nearest_neighbours_Å": {"N–H": 1.02, "C–H": 1.09, "C–N": 1.17, "C–S": 1.63, "Hg–N": 2.2}, "neighbours": {"Hg": "2 N at 2.20 and 2.49 Å and 2 S at 2.42 and 2.65 Å [HgN₂S₂, with angles of 74 to 154°]", "C1 and C12": "1 N at 1.17 to 1.18 Å and 1 S at 1.63 to 1.66 Å (N–C–S 175 to 179°)", "C2, C6, C8 and C11": "3 H at 1.09 Å and 1 C at 1.48 Å", "C3, C5, C9 and C10": "2 C at 1.38 to 1.48 Å and 1 N at 1.37 to 1.38 Å", "C4 and C7": "2 N at 1.33 to 1.35 Å and 1 C at 1.43 Å", "N1 and N6": "1 C at 1.17 to 1.18 Å", "N2": "2 C at 1.34 and 1.38 Å (108° apart) and 1 Hg at 2.20 Å", "N3": "2 C at 1.33 and 1.37 Å (107° apart) and 1 Hg at 2.49 Å", "N4 and N5": "1 H at 1.02 to 1.03 Å and 2 C at 1.35 to 1.38 Å (C–N–C 108 to 109°)", "H1, H2, H3, H4, H5, H6, H7, H8, H11, H12, H13 and H14": "1 C at 1.09 Å", "H9 and H10": "1 N at 1.02 to 1.03 Å, facing 1 N at 1.90 to 1.92 Å (N–H···N 157 to 158°)", "S1 and S2": "1 C at 1.63 to 1.66 Å and 1 Hg at 2.42 to 2.65 Å (C–S–Hg 97 to 99°)"}, "lowest_mixture_of_other_formulas": [{"formula": "(NH4)2S", "space_group": "Fm-3m", "share_of_atoms": 0.314, "formation_energy_eV_per_atom": -0.377, "structure_is_from": "OQMD"}, {"formula": "C", "share_of_atoms": 0.3}, {"formula": "C3H6N6", "space_group": "P2_1/c", "share_of_atoms": 0.214, "formation_energy_eV_per_atom": -0.23}, {"formula": "NH3", "space_group": "P2_13", "share_of_atoms": 0.114, "formation_energy_eV_per_atom": -0.365, "structure_is_from": "the Materials Project"}, {"formula": "HgS", "space_group": "P3_221", "share_of_atoms": 0.057, "formation_energy_eV_per_atom": -0.242, "structure_is_from": "the Materials Project"}], "energy_above_that_mixture_meV_per_atom": 177}, "structure": {"cell": {"a": 7.399, "b": 10.268, "c": 11.636, "alpha": 65.09, "beta": 71.48, "gamma": 91.47}, "sites": [["Hg", "2i", 0.144, 0.243, 0.4067], ["C", "2i", 0.0994, 0.1572, 0.1852], ["C", "2i", 0.1637, 0.1741, 0.748], ["C", "2i", 0.2007, 0.3271, 0.6427], ["C", "2i", 0.2398, 0.5075, 0.4436], ["C", "2i", 0.2441, 0.4552, 0.6476], ["C", "2i", 0.2389, 0.5653, 0.0063], ["C", "2i", 0.2539, 0.5803, 0.3052], ["C", "2i", 0.2628, 0.4849, 0.7575], ["C", "2i", 0.2507, 0.6071, 0.1114], ["C", "2i", 0.2855, 0.7457, 0.1001], ["C", "2i", 0.3187, 0.8912, 0.984], ["C", "2i", 0.383, 0.9943, 0.3621], ["N", "2i", 0.2004, 0.1754, 0.0775], ["N", "2i", 0.1975, 0.362, 0.5151], ["N", "2i", 0.232, 0.5059, 0.2392], ["N", "2i", 0.2681, 0.5666, 0.5214], ["N", "2i", 0.2884, 0.7257, 0.2237], ["N", "2i", 0.3185, 0.8799, 0.3773], ["H", "2i", 0.0234, 0.1151, 0.7681], ["H", "2i", 0.1425, 0.4603, 0.0527], ["H", "2i", 0.1647, 0.5572, 0.7772], ["H", "2i", 0.1647, 0.17, 0.843], ["H", "2i", 0.2732, 0.9736, 0.0176], ["H", "2i", 0.2291, 0.3839, 0.8511], ["H", "2i", 0.2747, 0.1158, 0.7152], ["H", "2i", 0.1864, 0.6479, 0.9348], ["H", "2i", 0.2982, 0.6771, 0.4892], ["H", "2i", 0.3055, 0.8039, 0.2542], ["H", "2i", 0.2377, 0.8857, 0.9219], ["H", "2i", 0.3812, 0.5551, 0.9473], ["H", "2i", 0.4102, 0.5385, 0.7305], ["H", "2i", 0.4724, 0.9268, 0.9192], ["S", "2i", 0.0592, 0.8733, 0.6638], ["S", "2i", 0.4769, 0.1523, 0.3398]], "relaxed_in": "r²SCAN+rVV10", "before_relaxation": {"source": "a measured one from the Crystallography Open Database", "space_group": "P-1", "cell": {"a": 7.732, "b": 10.252, "c": 11.802, "alpha": 65.57, "beta": 72.19, "gamma": 88.13}, "sites": [["Hg", "2i", 0.1725, 0.2506, 0.3843], ["C", "2i", 0.0658, 0.1607, 0.1925], ["C", "2i", 0.1699, 0.1781, 0.7355], ["C", "2i", 0.2044, 0.3276, 0.6333], ["C", "2i", 0.2393, 0.5054, 0.4416], ["C", "2i", 0.241, 0.4519, 0.6417], ["C", "2i", 0.2486, 0.5576, 0.0089], ["C", "2i", 0.255, 0.5776, 0.3038], ["C", "2i", 0.259, 0.4777, 0.7535], ["C", "2i", 0.2588, 0.6021, 0.1125], ["C", "2i", 0.2875, 0.7373, 0.1037], ["C", "2i", 0.3176, 0.8822, 0.9928], ["C", "2i", 0.3899, 0.9891, 0.3586], ["N", "2i", 0.142, 0.1721, 0.0886], ["N", "2i", 0.2003, 0.3625, 0.5076], ["N", "2i", 0.2383, 0.5029, 0.2388], ["N", "2i", 0.2642, 0.5621, 0.5199], ["N", "2i", 0.2847, 0.7185, 0.2279], ["N", "2i", 0.3341, 0.8804, 0.3707], ["H", "2i", 0.0496, 0.1381, 0.7515], ["H", "2i", 0.1307, 0.5067, 0.0355], ["H", "2i", 0.1709, 0.5401, 0.7726], ["H", "2i", 0.1787, 0.1774, 0.8151], ["H", "2i", 0.2235, 0.9389, 0.0154], ["H", "2i", 0.2378, 0.3875, 0.8296], ["H", "2i", 0.2588, 0.1216, 0.7064], ["H", "2i", 0.2667, 0.6416, 0.9278], ["H", "2i", 0.2909, 0.6528, 0.4972], ["H", "2i", 0.2995, 0.7866, 0.2506], ["H", "2i", 0.3141, 0.8725, 0.916], ["H", "2i", 0.3417, 0.4959, 0.9967], ["H", "2i", 0.3798, 0.522, 0.73], ["H", "2i", 0.4346, 0.9287, 0.9753], ["S", "2i", 0.0583, 0.8612, 0.6551], ["S", "2i", 0.4734, 0.1432, 0.343]]}}, "measured": ["Measured at an unlisted temperature: a = 7.732 Å, b = 10.252 Å, c = 11.802 Å, α = 65.57°, β = 72.19° and γ = 88.13° (Mahjoub et al., Zeitschrift für Kristallographie - New Crystal Structures 218, 435, 2003; COD 8100429). The relaxed volume is 7.3% smaller. In the measured cell, the relaxed fractional coordinates put the farthest atom 0.65 Å from its measured place. One Hg atom's 2 nearest S in the measured crystal lie at a mean of 2.47 Å, and in the relaxed one the same atoms lie at a mean of 2.54 Å. One C atom's nearest N in the measured crystal lies at 1.14 Å, and in the relaxed one those two lie 1.18 Å apart. Either the calculation or the measurement may be at fault, since published coordinates are often much less sure than the cell."], "notes_on_the_results": {"notes": ["DFT reaches this structure both by itself and after a learned potential has taken the relaxation's first steps. No distortion of lower symmetry was looked for, except any that an order of spins or orbitals brings, so the crystal may be unstable against one.", "The crystal's relaxation moved far from the starting structure.", "Its volume ends 7% smaller than in the measured structure from which it began. The calculation leaves out thermal and zero-point expansion.", "The strongest bonds, judged by their lengths, form separate HgC₁₂N₆H₁₄S₂ groups, and the shortest contact between those is N–H at 1.90 Å. Between atoms other than H it is N–N at 2.88 Å.", "The formation energy is relative to solid Hg, graphite, N₂ molecules, H₂ molecules and orthorhombic S₈.", "No moments survive from a start with parallel spins.", "The band gap is indirect, from the zone-boundary point k = (0.5, −0.5, 0) to Γ. The least direct gap lies at Γ. Here k is in the reciprocal axes of the conventional cell."]}, "run_times": {"relaxation_and_ground_state": ["The learned potential PET-MAD, first guess at the structure, which DFT may not use (70 atoms): 57 s on 4 vCPUs (AMD EPYC).", "r²SCAN+rVV10 single point, 3 runs (70 atoms, 12 k-points): from 11 s to 35 s (spin-polarised) on 16 vCPUs (Intel Xeon), summing to 73 s.", "r²SCAN+rVV10 relaxation, 5 runs (70 atoms): from 12 s (12 k-points, 2 steps) to 96 s (12 k-points, 16 steps) on 16 vCPUs, summing to 3.4 min.", "r²SCAN+rVV10 single point with band energies, 2 runs (70 atoms, 12 k-points): 27 s (bands at 37 k-points) and 54 s (bands at 64 k-points) on 16 vCPUs (Intel Xeon).", "r²SCAN+rVV10+SOC single point with band energies (70 atoms, 12 k-points, bands at 11 k-points): 44 s on 16 vCPUs (Intel Xeon).", "Together these used 1.8 vCPU-hours."]}}